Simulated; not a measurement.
{"formula": "Ba2FeCl6", "space_group": "P2_1/c", "property": "Bader charges", "method": {"name": "r²SCAN+U+rVV10 (U = 2.5 eV on Fe), with Bader's analysis of the density", "program": "our DFT code", "known_error": "In our tests on over 100 crystals, our DFT code's and VASP's mean charges of an element differed by 0.01 e in the median, and by about 0.3 e at most, in perchlorates, where our DFT code's match a calculation with all the electrons."}, "notes": ["A Bader charge is not an oxidation state: in a salt it's usually smaller, and in an alloy it also counts how the atoms share the space.", "Our own script averages the atoms' charges, and gives any maximum of the density on a bond between two like atoms of a non-metal or metalloid to those atoms.", "The remaining notes are on the crystal's structure and ground state.", "In our tests on five chlorides and bromides, the gap in r²SCAN with a U was up to 1.5 eV too narrow.", "r²SCAN+U+rVV10 can choose the wrong magnetic order, or give one to a crystal that really has none."], "structure": {"cell": {"a": 6.549, "b": 7.896, "c": 11.362, "beta": 123.54}, "sites": [["Ba", "4e", 0.2884, 0.1026, 0.7415], ["Fe", "2a", 0, 0, 0], ["Cl", "4e", 0.1641, 0.0176, 0.2498], ["Cl", "4e", 0.2078, 0.7094, 0.0471], ["Cl", "4e", 0.3626, 0.1649, 0.0422]], "relaxed_in": "r²SCAN+U+rVV10 (U = 2.5 eV on Fe)", "starting_structure": "a calculated one from the Alexandria database"}, "values": {"mean_charges_e": {"Ba": 1.62, "Fe": 1.35, "Cl": -0.77}, "mean_basin_volumes_Å3": {"Ba": 25.6, "Fe": 10.9, "Cl": 30.4}}, "ground_state": {"method": "r²SCAN+U+rVV10", "program": "our DFT code", "energy_above_hull_meV_per_atom": 0, "magnetic_order": "antiferromagnetic"}, "run_times": {"this_property": ["Our DFT code, r²SCAN+U+rVV10 single point with Bader charges (18 atoms, 80 k-points, spin-polarised): 91 s on 16 vCPUs (Intel Xeon)."]}}